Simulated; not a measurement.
{"formula": "K2PdSe2", "space_group": "Immm", "property": "Seebeck coefficient against doping and temperature", "of": {"carriers": "electrons"}, "method": {"name": "Boltzmann equation at a constant relaxation time, on r²SCAN's bands with spin–orbit coupling and without rVV10", "program": "The DFT code and BoltzTraP2 26.3.1", "known_error": "In our only tests with gaps over 1 eV in r²SCAN, on three oxides and TiCoSb, whose gaps reach 2.2 eV, it fell short of all 14 measured coefficients, typically by a third."}, "notes": ["BoltzTraP2 interpolated the bands from 575 k-points that symmetry leaves distinct, and misses further points near the edges by about 1 meV.", "Each mass is that of one parabolic band with as many electrons and the same conductivity or Seebeck coefficient. Those are of the electrons alone, and count the undoped crystal's own among them.", "While one sign of carrier conducts, the coefficient depends on how the relaxation time changes with energy, and not on its length. The second set of values has scattering in proportion to the density of states, which in doped crystals missed measurements by more, nearly always falling short, and sometimes had the wrong sign.", "The highest power factor is sought among the dopings of 10¹⁷ to 10²¹ per cm³ that give the coefficient the carriers' own sign, and leave the Fermi level within 0.5 eV of the gap.", "Doping only moves the Fermi level in the static crystal's bands, which is crude at 10²¹ per cm³. Phonon drag and polarons are left out, and whether the crystal can be so doped or so heated isn't calculated."], "caution": "Some of these results are doubtful; see the notes after them.", "structure": {"cell": {"a": 3.752, "b": 7.364, "c": 9.572}, "sites": [["K", "4i", 0, 0, 0.3033], ["Pd", "2b", 0, 0.5, 0.5], ["Se", "4g", 0, 0.2227, 0]], "relaxed_in": "r²SCAN+rVV10", "starting_structure": "a calculated one from the Materials Project"}, "values": {"net_doping_per_cm3": [1e+18, 1e+19, 1e+20, 1e+21], "seebeck_coefficient_microvolt_per_K": {"300 K": [-610, -412, -217, -51], "600 K": [-676, -478, -281, -94], "900 K": [-514, -510, -318, -126]}, "seebeck_coefficient_with_scattering_by_density_of_states_microvolt_per_K": {"300 K": [-578, -382, -196, -43], "600 K": [-658, -460, -264, -80], "900 K": [-611, -495, -299, -106]}, "seebeck_coefficient_by_axis_microvolt_per_K": {"a": {"300 K": [-611, -412, -217, -51], "600 K": [-676, -478, -281, -94], "900 K": [-458, -508, -317, -125]}, "b": {"300 K": [-611, -413, -218, -51], "600 K": [-677, -479, -281, -95], "900 K": [-599, -514, -318, -126]}, "c": {"300 K": [-529, -331, -134, 7], "600 K": [-588, -391, -192, -17], "900 K": [161, -389, -232, -55]}}, "conductivity_over_relaxation_time_1e18_per_ohm_m_s": {"300 K": [0.047, 0.47, 4.7, 43], "600 K": [0.045, 0.45, 4.5, 42], "900 K": [0.078, 0.43, 4.2, 40]}, "conductivity_over_relaxation_time_by_axis_1e18_per_ohm_m_s": {"a": {"300 K": [0.078, 0.78, 7.8, 71], "600 K": [0.075, 0.75, 7.4, 69], "900 K": [0.14, 0.72, 7.0, 66]}, "b": {"300 K": [0.063, 0.62, 6.2, 57], "600 K": [0.06, 0.6, 5.9, 55], "900 K": [0.098, 0.58, 5.7, 53]}, "c": {"300 K": [0.0014, 0.014, 0.11, 0.21], "600 K": [0.00067, 0.0066, 0.058, 0.2], "900 K": [0.0014, 0.0043, 0.038, 0.18]}}, "undoped_seebeck_coefficient_microvolt_per_K": {"600 K": -527, "900 K": -366}, "undoped_seebeck_coefficient_with_scattering_by_density_of_states_microvolt_per_K": {"600 K": -847, "900 K": -592}, "undoped_seebeck_coefficient_by_axis_microvolt_per_K": {"a": {"600 K": -393, "900 K": -266}, "b": {"600 K": -766, "900 K": -541}, "c": {"600 K": 463, "900 K": 424}}, "undoped_conductivity_over_relaxation_time_1e18_per_ohm_m_s": {"600 K": 0.0011, "900 K": 0.057}, "undoped_conductivity_over_relaxation_time_by_axis_1e18_per_ohm_m_s": {"a": {"600 K": 0.0021, "900 K": 0.1}, "b": {"600 K": 0.0013, "900 K": 0.066}, "c": {"600 K": 4.1e-05, "900 K": 0.0016}}, "undoped_carriers_of_each_sign_per_cm3": {"600 K": 2e+16, "900 K": 1e+18}, "fermi_level_above_the_conduction_band_bottom_eV": {"300 K": [-0.12, -0.06, 0.01, 0.15], "600 K": [-0.29, -0.17, -0.05, 0.14], "900 K": [-0.44, -0.3, -0.11, 0.13]}, "conductivity_mass_in_electron_masses": {"300 K": [0.59, 0.59, 0.6, 0.66], "600 K": [0.63, 0.63, 0.63, 0.68], "900 K": [0.66, 0.66, 0.66, 0.71]}, "seebeck_mass_in_electron_masses": {"300 K": [2.5, 2.5, 2.4, 1.7], "600 K": [2.1, 2.1, 2.0, 1.7], "900 K": [1.8, 1.8, 1.8, 1.6]}, "highest_power_factor_over_relaxation_time_1e10_W_per_m_K2_s": {"300 K": 24, "600 K": 47, "900 K": 68}, "doping_at_that_power_factor_per_cm3": {"300 K": 2e+20, "600 K": 4e+20, "900 K": 6e+20}, "seebeck_coefficient_at_that_power_factor_microvolt_per_K": {"300 K": -164, "600 K": -168, "900 K": -172}, "gap_of_these_bands_eV": 1.04}, "ground_state": {"method": "r²SCAN+rVV10", "program": "dft", "energy_above_hull_meV_per_atom": 0, "magnetic_order": "none"}, "notes_on_the_results": {"notes": ["The undoped crystal's own electrons and holes change the coefficient by 10 μV/K or more up to 10¹⁸ per cm³ at 900 K, and the second set's often at heavier doping and lower temperature too. Those values hang on the gap, and on giving electrons and holes the same relaxation time. r²SCAN usually makes a gap too narrow. HSE06 gives these bands a gap of 1.62 eV.", "The bands have a gap of 1.04 eV, against a gap of 1.05 eV without spin–orbit coupling.", "Within 0.3 eV of their bottom, the conduction bands have minima at a point near k = (0.27, 0.5, 0.01) (4 valleys). Here k is in the reciprocal axes of the conventional cell. Valleys with a barrier of under 15 meV between them count as one.", "The undoped values hang on the gap, and the coefficient above all on the assumption that electrons and holes have the same relaxation time. At 600 K they hold only for a perfect crystal, since a real one's defects can outnumber so few carriers. At 600 K the coefficient can be tens of μV/K off, since the sums count no state over 18 kT from the Fermi level. At 300 K the gap is too wide for the sums to give them.", "The values without an axis are for grains of all orientations side by side. It can conduct under 5% as well along c as it does at best, so the coefficient there is of little use, and a few carriers of the other sign can set it.", "The remaining notes are on the crystal's structure and ground state.", "Learned potentials relaxed some other structures of this formula and put them higher, and DFT didn't calculate them, so one may still be lower.", "At its size, the gap in r²SCAN+rVV10 is typically 20 to 40% too narrow, by our tests, and can be under half the real one."]}, "run_times": {"this_property": ["r²SCAN single point, 2 runs (5 atoms): 5 s (72 k-points) and 8 s (288 k-points) on 4 vCPUs (AMD EPYC).", "r²SCAN single point with band energies, 3 runs (5 atoms, 72 k-points): from 7 s (bands at 55 k-points) to 9 s (bands at 102 k-points) on 4 vCPUs (AMD EPYC), summing to 23 s.", "r²SCAN+SOC single point with band energies, 3 runs (5 atoms, 72 k-points): from 8 s (bands at 54 k-points) to 24 s (bands at 292 k-points) on 16 vCPUs (AMD EPYC), summing to 49 s.", "BoltzTraP2, band interpolation and Boltzmann transport (5 atoms, 5 bands, 575 irreducible k-points): 5 s on 4 vCPUs (AMD EPYC).", "BoltzTraP2, band interpolation and search for valleys (5 atoms, 5 bands, 575 irreducible k-points): 3 s on 4 vCPUs (AMD EPYC).", "Together these used 16 vCPU-minutes."]}}